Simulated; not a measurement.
{"formula": "FePO4", "space_group": "Pna2_1", "property": "electric field gradients and quadrupole couplings", "method": {"name": "r²SCAN+U (U = 2.5 eV on Fe)", "program": "dft", "known_error": "In our tests on 74 crystals, none a known magnet or with a U, 83 quadrupole couplings lay typically 10% from the measured ones, but small ones can be far off, and in four salts with nearly degenerate d orbitals Fe's Mössbauer splittings were mostly 1.6 to 3 times too large."}, "notes": ["The gradients are for atoms at rest. Vzz is the tensor's principal value of largest size. A coupling is the size of eQVzz/h, for the isotope's tabulated quadrupole moment Q (Stone, IAEA, INDC(NDS)-0833, 2021). A site's number counts its element's sites in the structure's order.", "The gradients are those of the magnetic state, whose order, uneven filling of the orbitals or slight distortion can give a site a gradient or an asymmetry that the structure's symmetry forbids. Where it makes a site's atoms differ, the largest is given. An NQR line leaves out the hyperfine field of that order, which would split it.", "The remaining notes are on the crystal's structure and ground state.", "In our tests on oxides, the gap in r²SCAN with a U missed measured ones by 0.5 eV on average, and was about as often too wide as too narrow.", "r²SCAN+U can choose the wrong magnetic order, or give one to a crystal that really has none."], "caution": "The crystal's structure or ground state is in some doubt; see the notes after the results.", "values": {"sites": {"Fe": {"Vzz_1e21_V_per_m2": 1.2, "asymmetry": 0.78}, "P": {"Vzz_1e21_V_per_m2": -0.3, "asymmetry": 0.11}, "O1": {"Vzz_1e21_V_per_m2": 9.73, "asymmetry": 0.17, "Vzz_axis": "towards a neighbouring P", "isotope": "17O", "quadrupole_coupling_size_MHz": 6.02, "highest_NQR_line_MHz": 1.8}, "O2": {"Vzz_1e21_V_per_m2": 9.62, "asymmetry": 0.16, "Vzz_axis": "towards a neighbouring P", "isotope": "17O", "quadrupole_coupling_size_MHz": 5.95, "highest_NQR_line_MHz": 1.78}, "O3": {"Vzz_1e21_V_per_m2": 9.67, "asymmetry": 0.23, "Vzz_axis": "towards a neighbouring P", "isotope": "17O", "quadrupole_coupling_size_MHz": 5.98, "highest_NQR_line_MHz": 1.78}, "O4": {"Vzz_1e21_V_per_m2": 9.47, "asymmetry": 0.27, "Vzz_axis": "towards a neighbouring P", "isotope": "17O", "quadrupole_coupling_size_MHz": 5.86, "highest_NQR_line_MHz": 1.74}}}, "structure": {"cell": {"a": 10.32, "b": 5.142, "c": 7.138}, "sites": [["Fe", "4a", 0.1534, 0.188, 0], ["P", "4a", 0.0947, 0.686, 0.2493], ["O", "4a", 0.0477, 0.2571, 0.7935], ["O", "4a", 0.1118, 0.3956, 0.2054], ["O", "4a", 0.1365, 0.8421, 0.0764], ["O", "4a", 0.177, 0.7568, 0.4211]], "relaxed_in": "r²SCAN+U (U = 2.5 eV on Fe)", "starting_structure": "a calculated one from the Alexandria database"}, "ground_state": {"method": "r²SCAN+U", "program": "dft", "energy_above_hull_meV_per_atom": 27, "magnetic_order": "antiferromagnetic"}, "notes_on_the_results": {"notes": ["By Löwdin's projections, O1's p orbital along the axis of Vzz holds 1.57 electrons, and the two across it 1.79 each on average; O2's p orbital along the axis of Vzz holds 1.57 electrons, and the two across it 1.79 each on average; O3's p orbital along the axis of Vzz holds 1.58 electrons, and the two across it 1.79 each on average. These counts move charge from anions to cations, so they compare only between sites with like neighbours, and to about 0.03 electron. In our tests such counts followed large changes of a gradient, but not always those of about 10%.", "The remaining notes are on the crystal's structure and ground state.", "The crystal lies 27 meV per atom above another structure of this formula, one from the Materials Project in space group P-1.", "Another structure of this formula, a measured one (COD 1518115) in space group P3_121, lies 10 meV per atom below the crystal."]}, "run_times": {"this_property": ["r²SCAN+U single point with electric field gradients (24 atoms, 108 k-points, spin-polarised): 64 s on 16 vCPUs (Intel Xeon).", "r²SCAN+U single point (24 atoms, 108 k-points, spin-polarised): 51 s on 16 vCPUs (AMD EPYC).", "Together these used 31 vCPU-minutes."]}}